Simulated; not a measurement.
{"formula": "NaAlF4", "space_group": "Cmcm", "property": "orbital make-up of the electronic states", "method": {"name": "r²SCAN, with Löwdin's projections of the states", "program": "our DFT code", "known_error": "In our tests on 61 crystals, our DFT code and VASP agreed within 0.05 eV on a centre and 1 point on a share nine times in ten, but another choice of orbitals often changes a share by 10 to 60% of itself, and typically moves a centre by 0.1 eV, or by 0.3 for an early metal's d and 0.7 for a metal's p."}, "notes": ["Our DFT code projects the states on free atoms' orbitals, made orthogonal by Löwdin's method, and our own script averages over energy, so counts and shares are approximate.", "A shell's centre is the mean energy of the middle 80% of its filled states, over all its element's atoms, and its marks are the means around their 10% and 90% points. Its count includes its share of the bonds, so a formally empty shell has one too.", "What a shell has below the lowest energy that is counted, as in the 2s bands of N, O and F, is left out, so its count can be short.", "Energies are from the valence-band top, and states are counted down to −12 eV. A shell may have gaps between its marks, so its centre is a mean and needn't be a level. Weight in a distant band can pull a mark far out, and the centre too.", "The shares of the highest filled and the lowest empty state are means over any states that are degenerate with them. Those within 0.3 eV can differ, since a flatter band nearby can outweigh that state.", "The remaining notes are on the crystal's structure and ground state.", "The gap of a halide in r²SCAN is typically 25 to 35% too narrow, by our tests."], "caution": "Some of these results are doubtful; see the notes after them.", "values": {"filled_shells": {"Al 3p": {"electrons_per_atom": 0.5, "centre_eV": -3.61, "lower_mark_eV": -5.2, "upper_mark_eV": -1.8}, "F 2p": {"electrons_per_atom": 5.7, "centre_eV": -1.94, "lower_mark_eV": -4.3, "upper_mark_eV": -0.6}}, "shares_within_0.3_eV_of_the_valence_band_top_percent": {"F 2p": 99}, "shares_within_0.3_eV_of_the_conduction_band_bottom_percent": {"Al 3p": 3, "F 2p": 1, "the rest": 95}, "shares_of_the_highest_filled_state_percent": {"F 2p": 100}, "shares_of_the_lowest_empty_state_percent": {"Al 3p": 2, "the rest": 98}}, "structure": {"cell": {"a": 3.622, "b": 14.913, "c": 5.251}, "sites": [["Na", "4c", 0, 0.3046, 0.25], ["Al", "4c", 0, 0.0852, 0.25], ["F", "4a", 0, 0, 0], ["F", "4c", 0, 0.581, 0.25], ["F", "8f", 0, 0.1701, 0.487]], "relaxed_in": "r²SCAN", "starting_structure": "a measured one from the Crystallography Open Database"}, "ground_state": {"method": "r²SCAN", "program": "our DFT code", "energy_above_hull_meV_per_atom": 2, "magnetic_order": "none"}, "notes_on_the_results": {"notes": ["The rest of the states lies in shells that aren't named, such as most elements' outer s, or in no orbital, as between the atoms. At the conduction-band bottom it is so large that the named shells are a poor description. Most metals' empty p shells aren't projected on, so their neighbours' counts and shares take in part of that weight."]}, "run_times": {"this_property": ["Our DFT code, r²SCAN single point with density of states (12 atoms, 245 k-points, 2,816-point k-mesh for the density of states): 22 s on 16 vCPUs (AMD EPYC)."]}}